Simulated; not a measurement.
{"formula": "BaAg2SiSe2S2", "space_group": "C2", "property": "Seebeck coefficient against doping and temperature", "of": {"carriers": "electrons"}, "method": {"name": "Boltzmann equation at a constant relaxation time, on r²SCAN's bands with spin–orbit coupling and without rVV10", "program": "The DFT code and BoltzTraP2 26.3.1", "known_error": "In our only tests with gaps over 1 eV in r²SCAN, on three oxides and TiCoSb, whose gaps reach 2.2 eV, it fell short of all 14 measured coefficients, typically by a third."}, "notes": ["BoltzTraP2 interpolated the bands from 220 k-points that symmetry leaves distinct, and misses further points near the edges by about 1 meV.", "Each mass is that of one parabolic band with as many electrons and the same conductivity or Seebeck coefficient.", "The values without an axis are for grains of all orientations side by side. In so low a symmetry the axes are the conductivity's principal ones, which are found anew at each doping and temperature.", "While one sign of carrier conducts, the coefficient depends on how the relaxation time changes with energy, and not on its length. The second set of values has scattering in proportion to the density of states, which in doped crystals missed measurements by more, nearly always falling short, and sometimes had the wrong sign.", "Doping only moves the Fermi level in the static crystal's bands, which is crude at 10²¹ per cm³. Phonon drag and polarons are left out, and whether the crystal can be so doped or so heated isn't calculated.", "The remaining notes are on the crystal's structure and ground state.", "r²SCAN+rVV10 puts Cu's and Ag's filled d levels too high, so such a compound's gap is typically 0.6 to 1.1 eV too narrow, and can close."], "caution": "Some of these results are doubtful; see the notes after them.", "values": {"net_doping_per_cm3": [1e+18, 1e+19, 1e+20, 1e+21], "seebeck_coefficient_microvolt_per_K": {"300 K": [-325, -146, -51, null], "600 K": [-423, -234, -102, null], "900 K": [-495, -304, -150, null]}, "seebeck_coefficient_with_scattering_by_density_of_states_microvolt_per_K": {"300 K": [-274, -104, 8, null], "600 K": [-359, -170, -19, null], "900 K": [-412, -219, -52, null]}, "seebeck_coefficient_by_axis_microvolt_per_K": {"best conducting": {"300 K": [-326, -146, -49, null], "600 K": [-423, -233, -97, null], "900 K": [-491, -300, -143, null]}, "second": {"300 K": [-325, -145, -50, null], "600 K": [-422, -233, -102, null], "900 K": [-495, -303, -150, null]}, "third": {"300 K": [-324, -144, -58, null], "600 K": [-424, -236, -114, null], "900 K": [-503, -312, -162, null]}}, "conductivity_over_relaxation_time_1e18_per_ohm_m_s": {"300 K": [0.11, 1.0, 8.5, null], "600 K": [0.098, 0.96, 8.0, null], "900 K": [0.086, 0.84, 7.1, null]}, "conductivity_over_relaxation_time_by_axis_1e18_per_ohm_m_s": {"best conducting": {"300 K": [0.15, 1.4, 12, null], "600 K": [0.14, 1.3, 11, null], "900 K": [0.12, 1.2, 9.6, null]}, "second": {"300 K": [0.1, 1.0, 8.2, null], "600 K": [0.096, 0.94, 7.7, null], "900 K": [0.084, 0.82, 6.9, null]}, "third": {"300 K": [0.067, 0.65, 5.3, null], "600 K": [0.061, 0.6, 5.2, null], "900 K": [0.055, 0.54, 4.8, null]}}, "undoped_seebeck_coefficient_microvolt_per_K": {"600 K": -229, "900 K": -143}, "undoped_seebeck_coefficient_with_scattering_by_density_of_states_microvolt_per_K": {"600 K": -516, "900 K": -315}, "undoped_seebeck_coefficient_by_axis_microvolt_per_K": {"best conducting": {"600 K": -272, "900 K": -167}, "second": {"600 K": -201, "900 K": -124}, "third": {"600 K": -182, "900 K": -123}}, "undoped_conductivity_over_relaxation_time_1e18_per_ohm_m_s": {"600 K": 7.9e-05, "900 K": 0.0046}, "undoped_conductivity_over_relaxation_time_by_axis_1e18_per_ohm_m_s": {"best conducting": {"600 K": 0.00011, "900 K": 0.0061}, "second": {"600 K": 8e-05, "900 K": 0.0046}, "third": {"600 K": 5.1e-05, "900 K": 0.003}}, "undoped_carriers_of_each_sign_per_cm3": {"600 K": 500000000000000.0, "900 K": 3.2e+16}, "fermi_level_above_the_conduction_band_bottom_eV": {"300 K": [-0.03, 0.05, 0.25, null], "600 K": [-0.12, 0.01, 0.22, null], "900 K": [-0.24, -0.06, 0.18, null]}, "conductivity_mass_in_electron_masses": {"300 K": [0.27, 0.27, 0.33, null], "600 K": [0.29, 0.29, 0.35, null], "900 K": [0.33, 0.33, 0.4, null]}, "seebeck_mass_in_electron_masses": {"300 K": [0.27, 0.27, 0.37, null], "600 K": [0.29, 0.3, 0.4, null], "900 K": [0.34, 0.35, 0.44, null]}, "highest_power_factor_over_relaxation_time_1e10_W_per_m_K2_s": {"300 K": 2.8, "600 K": 9.5, "900 K": 18}, "doping_at_that_power_factor_per_cm3": {"300 K": 2e+20, "600 K": 2e+20, "900 K": 3e+20}, "seebeck_coefficient_at_that_power_factor_microvolt_per_K": {"300 K": -43, "600 K": -78, "900 K": -108}, "with_a_coefficient_of_at_least_100_microvolt_per_K": {"highest_power_factor_over_relaxation_time_1e10_W_per_m_K2_s": {"300 K": 2.2, "600 K": 8.4}, "doping_at_that_power_factor_per_cm3": {"300 K": 1e+19, "600 K": 1e+20}, "seebeck_coefficient_at_that_power_factor_microvolt_per_K": {"300 K": -135, "600 K": -101}}, "gap_of_these_bands_eV": 1.07}, "structure": {"cell": {"a": 9.661, "b": 8.041, "c": 6.851, "beta": 133.25}, "sites": [["Ag", "2a", 0, 0, 0], ["Ag", "2a", 0, 0.3857, 0], ["Ba", "2b", 0, 0.6792, 0.5], ["Si", "2b", 0, 0.1685, 0.5], ["Se", "4c", 0.1927, 0.3303, 0.8757], ["S", "4c", 0.18, 0.0226, 0.4933]], "relaxed_in": "r²SCAN+rVV10", "starting_structure": "a calculated one from the Open Quantum Materials Database"}, "ground_state": {"method": "r²SCAN+rVV10", "program": "dft", "energy_above_hull_meV_per_atom": 12, "magnetic_order": "none"}, "notes_on_the_results": {"notes": ["The bands have a gap of 1.07 eV, against a gap of 1.07 eV without spin–orbit coupling.", "Within 0.3 eV of their bottom, the conduction bands have minima at Γ (one valley) and at the zone-boundary point k = (0, 1, 0) (one valley, 0.25 eV higher). Here k is in the reciprocal axes of the conventional cell. Valleys with a barrier of under 15 meV between them count as one.", "The undoped values hang on the gap, and the coefficient above all on the assumption that electrons and holes have the same relaxation time. At 600 and 900 K they hold only for a perfect crystal, since a real one's defects can outnumber so few carriers. At 600 K the coefficient can be tens of μV/K off, since the sums count no state over 18 kT from the Fermi level. At 300 K the gap is too wide for the sums to give them.", "A null Seebeck coefficient at one doping is where the Fermi level would lie over 0.5 eV beyond the gap, which wasn't calculated.", "The highest power factor is sought among the dopings of 10¹⁷ to 10²¹ per cm³ that give the coefficient the carriers' own sign, and leave the Fermi level within 0.5 eV of the gap. At 300 and 600 K its coefficient is under 100 μV/K in size, so the carriers' own conduction of heat would leave a poor thermoelectric."]}, "run_times": {"this_property": ["r²SCAN single point, 2 runs (8 atoms): 12 s (60 k-points) and 20 s (192 k-points) on 4 vCPUs (AMD EPYC).", "r²SCAN single point with band energies, 2 runs (8 atoms, 60 k-points): 31 s (bands at 116 k-points) and 43 s (bands at 20 k-points) on 4 vCPUs.", "r²SCAN+SOC single point with band energies, 4 runs (8 atoms, 60 k-points): from 11 s (bands at 60 k-points) to 42 s (bands at 105 k-points) on 16 vCPUs, summing to 96 s.", "BoltzTraP2, band interpolation and Boltzmann transport (8 atoms, 6 bands, 220 irreducible k-points): 13 s on 4 vCPUs (AMD EPYC).", "BoltzTraP2, band interpolation and search for valleys (8 atoms, 6 bands, 220 irreducible k-points): 12 s on 4 vCPUs (AMD EPYC).", "Together these used 34 vCPU-minutes."]}}